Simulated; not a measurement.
{"formula": "ScHf5C6", "space_group": "C2/m", "property": "relaxed structure and formation energy", "method": {"name": "r²SCAN", "program": "dft", "known_error": "On alloys and other crystals with few anions or none in our tests, it missed measured formation enthalpies by 0.05 eV per atom and volumes by 1.5% on average. Its competing phases and elements may have used any of our builds. Put on one zero, their energies agreed within 0.13 meV per atom in nine of ten, but about one magnetic run in fifty ended in another state."}, "notes": ["A learned potential took the relaxation's first steps, and DFT finished it. No distortion of lower symmetry was looked for, except any that an order of spins or orbitals brings, so the crystal may be unstable against one.", "The values with spin–orbit coupling rest on a further run, with no atom moved. All the others leave it out.", "The hull is built from a list of measured and predicted phases of these elements, in the same method. Most of those were relaxed by a learned potential and then loosely by DFT, which in a few left the potential's cell as it was.", "In our tests the cohesive energies of 22 transition metals missed by 0.4 eV per atom on average, and a compound carries its elements' errors in proportion.", "The states at the Fermi level are averaged over about 0.1 eV.", "A label such as Hf1 counts that element's sites, in the structure's order.", "The formation energy is relative to hcp Sc (ferromagnetic in r²SCAN, unlike the real metal; the moments lower that metal by about 40 meV per Sc atom), hcp Hf and graphite.", "Our list of phases has no other structure of this formula, so none was compared."], "values": {"formation_energy_eV_per_atom": -0.983, "energy_above_hull_meV_per_atom": 21, "cohesive_energy_eV_per_atom": 7.78, "band_gap_eV": 0.0, "states_at_fermi_level_per_eV_per_atom": 0.23, "unenhanced_sommerfeld_coefficient_mJ_per_K2_per_mol_of_atoms": 0.54, "density_g_per_cm3": 11.17, "volume_Å3_per_atom": 12.51, "magnetic_order": "none", "formation_energy_with_spin_orbit_eV_per_atom": -0.984, "band_gap_with_spin_orbit_eV": 0.0, "states_at_fermi_level_with_spin_orbit_per_eV_per_atom": 0.24, "dimensions_of_bonding": 3, "is_polar": false, "nearest_neighbours_Å": {"Hf–C": 2.3, "Sc–C": 2.34}, "neighbours": {"Sc": "6 C (4 at 2.34 and 2 at 2.35 Å) and 12 Hf (8 at 3.28 and 4 at 3.29 Å) [ScC₆ octahedron]", "Hf1": "6 C (2 at 2.30 and 4 at 2.32 Å), 10 Hf (8 at 3.28 and 2 at 3.29 Å) and 2 Sc at 3.28 Å [HfC₆ octahedron]", "Hf2": "6 C (2 at 2.31 and 4 at 2.32 Å), 3 Sc (1 at 3.28 and 2 at 3.29 Å) and 9 Hf (8 at 3.28 and 1 at 3.29 Å) [HfC₆ octahedron]", "Hf3": "6 C (2 at 2.30, 2 at 2.32 and 2 at 2.33 Å), 10 Hf (1 at 3.27, 6 at 3.28 and 3 at 3.29 Å) and 2 Sc at 3.28 Å [HfC₆ octahedron]", "C1": "5 Hf (1 at 2.30 and 4 at 2.32 Å) and 1 Sc at 2.35 Å", "C2": "5 Hf at 2.30 to 2.33 Å and 1 Sc at 2.34 Å"}, "lowest_mixture_of_other_formulas": [{"formula": "HfC", "space_group": "Fm-3m", "share_of_atoms": 0.833, "formation_energy_eV_per_atom": -1.086, "structure_is_from": "the Materials Project"}, {"formula": "Sc15C19", "space_group": "P4/mnc", "share_of_atoms": 0.091, "formation_energy_eV_per_atom": -0.563, "structure_is_from": "the Materials Project"}, {"formula": "Sc4C3", "space_group": "I-43d", "share_of_atoms": 0.075, "formation_energy_eV_per_atom": -0.641, "structure_is_from": "the Materials Project"}], "energy_above_that_mixture_meV_per_atom": 21}, "structure": {"cell": {"a": 5.687, "b": 9.848, "c": 5.685, "beta": 109.49}, "sites": [["Sc", "2a", 0, 0, 0], ["Hf", "2d", 0, 0.5, 0.5], ["Hf", "4g", 0, 0.3329, 0], ["Hf", "4h", 0, 0.1658, 0.5], ["C", "4i", 0.253, 0, 0.7473], ["C", "8j", 0.2475, 0.3314, 0.7482]], "relaxed_in": "r²SCAN", "before_relaxation": {"source": "a calculated one from the Alexandria database", "space_group": "C2/m", "cell": {"a": 5.699, "b": 9.874, "c": 5.696, "beta": 109.44}, "sites": [["Sc", "2a", 0, 0, 0], ["Hf", "2d", 0, 0.5, 0.5], ["Hf", "4g", 0, 0.333, 0], ["Hf", "4h", 0, 0.1658, 0.5], ["C", "4i", 0.2527, 0, 0.7476], ["C", "8j", 0.2476, 0.3315, 0.7483]]}}, "notes_on_the_results": {"notes": ["Through its 6 C, Sc shares edges with 12 Hf, and corners with 6 Hf. Through their 6 C, Hf1 and Hf3 each share edges with 2 Sc and 10 Hf, and corners with 2 Sc and 4 Hf (Hf–C–Hf 179°). Through its 6 C, Hf2 shares edges with 3 Sc and 9 Hf, and corners with 6 Hf (Hf–C–Hf 179°).", "The relaxed crystal is itself among the listed phases, one from Alexandria.", "No lower state came from starting with parallel spins."]}, "run_times": {"relaxation_and_ground_state": ["The learned potential PET-MAD, first guess at the structure, which DFT may not use (12 atoms): 11 s on 4 vCPUs (AMD EPYC).", "r²SCAN single point, 2 runs (12 atoms): 16 s (4×4×4 k-mesh, spin-polarised) and 16 s (6×6×6 k-mesh, light settings) on 4 vCPUs (AMD EPYC).", "r²SCAN single point, 3 runs (12 atoms): from 9 s (6×6×6 k-mesh, spin-polarised, light settings) to 12 s (576 k-points) on 16 vCPUs (AMD EPYC), summing to 32 s.", "r²SCAN relaxation, 2 runs (12 atoms): 13 s (294 k-points, 4 steps) and 26 s (576 k-points, 5 steps) on 16 vCPUs (AMD EPYC).", "r²SCAN single point with band energies (12 atoms, 288 k-points, bands at 454 k-points): 21 s on 16 vCPUs (AMD EPYC).", "r²SCAN single point with density of states (12 atoms, 5×5×5 k-mesh, 10×10×10 k-mesh for the density of states): 19 s on 16 vCPUs (AMD EPYC).", "r²SCAN+SOC single point with density of states (12 atoms, 5×5×5 k-mesh, 10×10×10 k-mesh for the density of states): 47 s on 16 vCPUs (AMD EPYC).", "Together these used 45 vCPU-minutes."]}}